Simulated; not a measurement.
{"formula": "CeRu2Si2", "space_group": "I4/mmm", "property": "the elastic constants, and the bulk, shear and Young's moduli, in a hybrid", "method": {"name": "small strains in a hybrid, starting from the crystal as relaxed in PBE0", "program": "dft", "run_in": "PBE0", "as_run": ["There are no elastic constants in PBE0. It has moments and next to no gap there, and r²SCAN doesn't end in one state on the two k-meshes, so it can't correct for the coarse one."], "in_general": "The crystal is strained slightly along each independent direction, in the hybrid that relaxed it and its own magnetic order. Each cell's atoms are relaxed on a coarse k-mesh, and r²SCAN's change of stress on a fine one corrects for that, except in a magnetic or correlated insulator, or where a strain nearly closes r²SCAN's gap. The moduli are Hill's means at 0 K. The DFT code relaxes the crystal and each strained cell's atoms, and gives the stresses. Our own scripts combine them and fit the constants."}, "structure": {"cell": {"a": 4.208, "c": 9.789}, "sites": [["Ce", "2a", 0, 0, 0], ["Ru", "4d", 0, 0.5, 0.25], ["Si", "4e", 0, 0, 0.3586]], "relaxed_in": "PBE0", "starting_structure": "a measured one from the Crystallography Open Database"}, "values": {"bulk_modulus_in_GPa": null, "shear_modulus_in_GPa": null, "Young's_modulus_in_GPa": null}, "notes_on_the_results": {"notes": ["There are no elastic constants in PBE0. It has moments and next to no gap there, and r²SCAN doesn't end in one state on the two k-meshes, so it can't correct for the coarse one."]}}